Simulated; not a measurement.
{"formula": "BaInSb", "space_group": "Cm", "property": "effective masses", "method": {"name": "r²SCAN+rVV10 without spin–orbit coupling or phonons, as the bare bands' conductivity masses, averaged over each edge's carriers at 300 K", "program": "The DFT code and BoltzTraP2 26.3.1", "known_error": "In our tests against HSE06 with spin–orbit coupling, r²SCAN's mean masses were 8% off for the electrons of 12 semiconductors and 13% off for the holes of nine, which were mostly too light."}, "notes": ["A carrier's mass is the harmonic mean over directions.", "The distance to the next band is the least at one k-point, among the states within 0.1 eV of the edge.", "Spin–orbit coupling on its heavy atoms can change the masses markedly.", "Coordinates of k are in the reciprocal axes of the conventional cell."], "caution": "The crystal's structure or ground state is in some doubt; see the notes after the results.", "structure": {"cell": {"a": 12.721, "b": 4.931, "c": 7.02, "beta": 108.34}, "sites": [["Ba", "2a", 0, 0, 0], ["Ba", "2a", 0.3688, 0, 0.4315], ["In", "2a", 0.0908, 0, 0.5456], ["In", "2a", 0.6595, 0, 0.8847], ["Sb", "2a", 0.2945, 0, 0.8957], ["Sb", "2a", 0.6571, 0, 0.3371]], "relaxed_in": "r²SCAN+rVV10", "starting_structure": "a calculated one from the Alexandria database"}, "values": {"electron_mass_mₑ": 0.51, "electron_masses_by_direction_mₑ": {"at 11° from the normal to the bc plane": 0.29, "along b": 0.58, "at 11° from c": 1.4}, "electron_density_of_states_mass_mₑ": 0.69, "effective_density_of_conduction_states_at_300_K_per_cm3": 1.4e+19, "conduction_bottom_at": "zone-boundary point k = (0, 0, 0.5)", "distance_to_the_next_conduction_band_eV": 0.73, "hole_mass_mₑ": 0.82, "hole_masses_by_direction_mₑ": {"at 6° from a": 0.54, "along b": 0.9, "at 6° from the normal to the ab plane": 1.5}, "hole_density_of_states_mass_mₑ": 1.8, "effective_density_of_valence_states_at_300_K_per_cm3": 6.2e+19, "valence_top_at": "near k = (0.83, 0, −0.22)", "distance_to_the_next_valence_band_eV": 0.12}, "ground_state": {"method": "r²SCAN+rVV10", "program": "dft", "energy_above_hull_meV_per_atom": 61, "magnetic_order": "none"}, "notes_on_the_results": {"notes": ["The remaining notes are on the crystal's structure and ground state.", "Another structure of this formula, one from Alexandria in space group Pnma, lies 61 meV per atom below the crystal.", "In r²SCAN+rVV10, a gap as narrow as this crystal's is often half the real one, or less."]}, "run_times": {"this_property": ["r²SCAN+rVV10 single point with band energies, 5 runs (6 atoms, 135 k-points): from 14 s (bands at 85 k-points) to 25 s (bands at 320 k-points) on 16 vCPUs, summing to 86 s.", "r²SCAN+rVV10 single point with band energies (6 atoms, 135 k-points, bands at 1 k-point): 22 s on 4 vCPUs (Intel Xeon).", "BoltzTraP2, band interpolation and Boltzmann transport (6 atoms, 3 bands, 597 irreducible k-points): 6 s on 4 vCPUs (AMD EPYC).", "Together these used 25 vCPU-minutes."]}}